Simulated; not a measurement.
{"formula": "Rb2Cd2Te2S", "space_group": "C2/m", "property": "spin–orbit splittings at the band edges", "method": {"name": "r²SCAN with spin–orbit coupling", "program": "dft", "known_error": "In our tests on 11 semiconductors with no atom heavier than tellurium, r²SCAN's split-off energies were typically 5% under the measured ones (in Carrier and Wei, arXiv:cond-mat/0403409), while its gaps are usually too narrow, and its spin splittings have had only one test against measurement (Sakano et al., arXiv:1205.3005)."}, "notes": ["The bands, and so the gap, were made self-consistent with spin–orbit coupling, with no atom moved.", "The crystal has an inversion, which with time reversal keeps every level twofold, so no band's spins are split.", "The remaining notes are on the crystal's structure and ground state.", "The gap in r²SCAN+rVV10 is typically 20 to 30% too narrow, by our tests.", "With spin–orbit coupling a gap in r²SCAN+rVV10 is usually too narrow, so it needn't be nearer the real one than the gap without."], "values": {"r²SCAN_gap_without_the_coupling_eV": 2.08, "r²SCAN_gap_with_the_coupling_eV": 1.94, "valence_top_at": "Γ", "conduction_bottom_at": "Γ", "valence_split_off_energy_eV": 0.52, "valence_spin_splitting_meV": 0, "valence_spin_splitting_coefficient_α_eV_Å": 0, "conduction_spin_splitting_meV": 0, "conduction_spin_splitting_coefficient_α_eV_Å": 0}, "structure": {"cell": {"a": 14.505, "b": 4.582, "c": 8.485, "beta": 121.46}, "sites": [["Rb", "4i", 0.4461, 0, 0.6903], ["Cd", "4i", 0.1898, 0, 0.0766], ["Te", "4i", 0.1851, 0, 0.7252], ["S", "2a", 0, 0, 0]], "relaxed_in": "r²SCAN+rVV10", "starting_structure": "a calculated one from the Alexandria database"}, "ground_state": {"method": "r²SCAN+rVV10", "program": "dft", "energy_above_hull_meV_per_atom": 3, "magnetic_order": "none"}, "notes_on_the_results": {"notes": ["Without the coupling, the valence edge at Γ has three levels within 155 meV. With it, the second pair of levels there lies 101 meV lower than the first, and the third 582 meV lower. That fits one threefold level which the crystal field has split, with a split-off energy of 520 meV, though the levels' orbitals weren't examined.", "Without the coupling, the conduction edge isn't a threefold level that lies clear of the other bands, so it gets no split-off energy."]}, "run_times": {"this_property": ["r²SCAN single point, 2 runs (7 atoms): 8 s (45 k-points) and 22 s (189 k-points) on 4 vCPUs (Intel Xeon).", "r²SCAN single point with band energies, 5 runs (7 atoms, 45 k-points): from 8 s (bands at 10 k-points) to 39 s (bands at 100 k-points) on 4 vCPUs (Intel Xeon), summing to 89 s.", "r²SCAN+SOC single point with band energies (7 atoms, 45 k-points, with a search for the band edges over many further k-points): 10 s on 16 vCPUs (Intel Xeon).", "Together these used 11 vCPU-minutes."]}}